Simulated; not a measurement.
{"film": "amorphous In–Ga oxide (In:Ga = 1:1)", "defect": "an oxygen vacancy", "method": "Plane-wave PAW DFT in VASP 6.6.1, with the potentials In_d, Ga_d_GW, Zn, O and H, at 450 eV, in a periodic amorphous cell of about 72 metal atoms, made self-consistent at the one k-point (¼, ¼, ¼). Each run begins with a rough one in PBEsol, which in a charged cell gives a BRMIX warning, as it starts from neutral atoms. Every run is a single point at a structure that r²SCAN relaxed in our DFT code, in a cell that a learned potential had quenched. A defect's structure is a minimum from a search about one site. It needn't be the lowest there, nor its charge the stable one. The cell has one defect for about 100 O, and a uniform background cancels any charge. Its O are matched to the perfect film's by the least movement, which also names any vacant site, and a distance from the defect is from the nearest of that site and its H. r²SCAN and LAK are meta-GGAs, and HSE06 is a screened hybrid. A quadrupole coupling, as NMR sees it, is C_Q = eQV_zz/h, where V_zz is the largest principal value in size of the electric field gradient at the nucleus, with the atoms at rest and no spin. η is that tensor's asymmetry, from 0 to 1, and near 1 the sign of C_Q means little. Q is 2.85783 for ²H, −25.58 for ¹⁷O, 772 for ¹¹⁵In, 107 for ⁷¹Ga and 122 for ⁶⁷Zn, in mb (Pyykkö, Mol. Phys. 116, 1328, 2018), the last good to 8%. The cores are frozen, so their polarisation is left out. The atoms described are any H, any hydroxyl's O, the nearest metal to any H on metal and, where electrons are trapped, the nearby metal or pair of metals whose spheres gain most s electrons in r²SCAN. Beside an H, those must also match the metals that hold the electrons in our DFT code. If that leaves no O or no metal, the most changed one is added, which is that within 4 Å whose 1s level the defect moves most, up or down. In, Ga and Zn count as bonded to O within 2.65, 2.35 and 2.5 Å, and to H within 2.45, 2.2 and 2.25, and H to O within 1.3.", "film's_making": "The film is modelled by 8 cubic, periodic and stoichiometric cells of 180 atoms, with no surface and no hydrogen of their own. A learned potential cooled each from a melt, at 10 K/ps from 1,900 to 700 K, at no pressure. r²SCAN relaxed the cells to zero pressure, though a cube keeps a shear stress of about 1 GPa, and aged them: it put a vacancy (neutral, and +2) or a proton at each O, or a hydride beside each metal atom, relaxed, undid that and relaxed again, and kept any form that was over 0.04 eV lower with no O–O or metal–metal bond. A wider search can still find lower ones. A sputtered or ALD film isn't made so, and its structure may differ.", "known_errors": "Against PySCF's r²SCAN with all electrons in 11 small molecules, the gradients at In, Ga and Zn were on average 10 to 12% too small with the usual potentials, and 2 to 4% with semicore ones, which free the next s and p shells. With either they were about 4% too small at O, and 3% too large at H. In four cells of amorphous InGaZnO₄, semicore potentials raised In's by 10%, Ga's by 9% and Zn's by 4%. No value here is corrected for that. In five defects' cells with the usual potentials, a cutoff of 600 eV or four k-points moved an element's in r²SCAN by under 1% on average. No larger cell was tried, and no second code has repeated a film.", "lab_check": "Against seven measured couplings of Zn, Ga and O in crystalline oxides and hydroxides, r²SCAN's median miss was 20%, which misses our bar of 15%, LAK's 20% and HSE06's 18%. r²SCAN's were 20 to 26% too small at three Ga, 43% at the one Zn, and up to 17% too large at three O. With semicore potentials, which we tried afterwards, its median miss was 18%. We found none at In or H, or in a film.", "series": "Quadrupole couplings: oxygen vacancies in amorphous In–Ga oxide (In:Ga = 1:1)", "cell": {"name": "cell 1, site 124", "atoms_with_no_defect": "In36 Ga36 O108", "side_Å": 13.14, "film's_density_g/cm³": 6.02}, "charge": "0", "metals_about_the_vacant_site_in_the_perfect_film": "In2Ga", "atoms_within_4_Å_of_the_defect_or_described_below,_by_their_numbers_in_this_cell,_xyz_in_Å": "the vacant site: 0.00 0.00 0.00; In 29: 1.83 0.21 -0.12; In 17: 0.22 -0.22 2.28; O 127: -1.19 1.31 2.29; Ga 51: -2.04 -0.86 -2.08; O 97: 1.86 -1.48 1.94; Ga 48: -1.36 -2.74 0.54; O 153: -2.15 0.97 -2.06; O 165: -1.19 -1.91 2.21; O 131: -2.54 -1.89 -0.59; O 94: 0.26 -3.22 -0.10; Ga 36: -0.93 2.44 -1.95; O 146: -0.45 -1.39 -2.94; O 108: 2.79 -1.66 -0.59; O 81: 0.35 1.56 -3.03; Ga 70: -1.15 2.99 1.50; Ga 59: 1.91 -2.90 0.66; O 147: -1.53 3.18 -0.28; O 145: 2.91 1.39 -1.60; O 164: -3.54 0.12 0.89; O 174: 2.40 1.83 2.48", "about_this_form": ["The perfect film here is a lower form of the cell, to which the search for this defect led."], "nuclei": [{"nucleus": "¹⁷O of atom 97", "is": "the most changed O within 4 Å", "neighbours_(and_how_many_O_each_metal_has)": "Ga at 1.91 Å (5 O), In at 2.09 Å (4 O), In at 2.13 Å (5 O)", "from_the_defect_Å": 3.06, "in_the_perfect_film": "Ga at 1.97 Å (5 O), In at 2.10 Å (5 O), In at 2.29 Å (5 O), In at 2.33 Å (5 O)", "moved_from_there_Å": 0.23, "in_the_perfect_film_in_r²SCAN": {"C_Q_MHz": -3.0, "η": 0.77}, "C_Q_MHz": {"r²SCAN": 3.86, "LAK": 3.56, "HSE06": 4.02}, "η": {"r²SCAN": 0.93, "LAK": 0.97, "HSE06": 0.9}}, {"nucleus": "¹¹⁵In of atom 29", "is": "a metal with a share of the trapped electrons", "neighbours": "O at 2.16, 2.17 and 2.32 Å; nearest metal In at 2.93 Å", "from_the_defect_Å": 1.85, "in_the_perfect_film": "O at 2.05, 2.09, 2.10, 2.19 and 2.33 Å; nearest metal Ga at 3.08 Å", "moved_from_there_Å": 0.3, "s_electrons_gained_in_r²SCAN": 0.25, "in_the_perfect_film_in_r²SCAN": {"C_Q_MHz": 223, "η": 0.54}, "C_Q_MHz": {"r²SCAN": -362, "LAK": -372, "HSE06": -381}, "η": {"r²SCAN": 0.81, "LAK": 0.76, "HSE06": 0.79}}, {"nucleus": "¹¹⁵In of atom 17", "is": "a metal with a share of the trapped electrons", "neighbours": "O at 2.08, 2.09, 2.16 and 2.20 Å; nearest metal In at 2.93 Å", "from_the_defect_Å": 2.3, "in_the_perfect_film": "O at 2.06, 2.10, 2.15, 2.23 and 2.26 Å; nearest metal In at 3.13 Å", "moved_from_there_Å": 0.22, "s_electrons_gained_in_r²SCAN": 0.04, "in_the_perfect_film_in_r²SCAN": {"C_Q_MHz": -277, "η": 0.51}, "C_Q_MHz": {"r²SCAN": -275, "LAK": -270, "HSE06": -290}, "η": {"r²SCAN": 0.44, "LAK": 0.45, "HSE06": 0.41}}], "other_atoms_within_4_Å": {"columns": "the atom (and its neighbours), its distance from the defect in Å, C_Q in MHz in the perfect film in r²SCAN, the same here in r²SCAN, LAK and HSE06, and η here in r²SCAN", "rows": ["O 127 (In2Ga) 2.89 5.43 5.87 5.42 6.14 0.07", "Ga 51 (4 O) 3.04 -11.1 -12.3 -12.6 -13.0 0.90", "Ga 48 (4 O) 3.11 -12.7 -12.4 -12.4 -13.0 0.95", "O 153 (InGa2) 3.14 5.81 5.43 5.09 5.66 0.86", "O 165 (InGa2) 3.16 6.03 6.15 5.73 6.41 0.36", "O 131 (Ga3) 3.22 6.01 6.39 6.03 6.58 0.30", "O 94 (InGa2) 3.23 4.80 4.64 4.28 4.88 0.93", "Ga 36 (5 O) 3.26 22.1 19.1 19.1 19.8 0.55", "O 146 (InGa2) 3.28 5.21 5.02 4.67 5.25 0.91", "O 108 (In2Ga2, was InGa2) 3.30 4.37 1.33 1.23 -1.41 0.96", "O 81 (InGa2) 3.42 4.34 4.50 4.09 4.81 0.60", "Ga 70 (4 O) 3.54 -20.3 -17.8 -17.7 -18.5 0.49", "Ga 59 (5 O) 3.54 -8.4 8.4 8.5 8.7 0.75", "O 147 (InGa2) 3.54 5.62 5.95 5.63 6.14 0.44", "O 145 (In3Ga) 3.60 4.28 3.22 3.01 3.36 0.19", "O 164 (In2Ga) 3.65 5.68 5.94 5.66 6.08 0.45", "O 174 (InGa2) 3.90 -2.56 -3.69 -3.53 -3.83 0.69"]}, "run_times": ["r²SCAN ground state, with core levels and field gradients, in VASP, 2 runs (179 to 180 atoms): 683 to 774 s each on 16 vCPUs (AMD EPYC).", "LAK ground state, with core levels and field gradients, in VASP (179 atoms): 1,112 s on 16 vCPUs (Intel Xeon).", "HSE06 ground state, with core levels and field gradients, in VASP (179 atoms): 3,888 s on 16 vCPUs (Intel Xeon)."]}